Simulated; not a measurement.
{"formula": "C6H9N7O3", "space_group": "P-1", "property": "orbital make-up of the electronic states", "method": {"name": "r²SCAN+rVV10, with Löwdin's projections of the states", "program": "our DFT code", "known_error": "In our tests on 61 crystals, our DFT code and VASP agreed within 0.05 eV on a centre and 1 point on a share nine times in ten, but another choice of orbitals often changes a share by 10 to 60% of itself, and typically moves a centre by 0.1 eV, or by 0.3 for an early metal's d and 0.7 for a metal's p."}, "notes": ["Our DFT code projects the states on free atoms' orbitals, made orthogonal by Löwdin's method, and our own script averages over energy, so counts and shares are approximate.", "A shell's centre is the mean energy of the middle 80% of its filled states, over all its element's atoms, and its marks are the means around their 10% and 90% points. Its count includes its share of the bonds, so a formally empty shell has one too.", "Energies are from the valence-band top, and states are counted down to −12 eV. A shell may have gaps between its marks, so its centre is a mean and needn't be a level. Weight in a distant band can pull a mark far out, and the centre too.", "The shares of the highest filled and the lowest empty state are means over any states that are degenerate with them. Those within 0.3 eV can differ, since a flatter band nearby can outweigh that state.", "The rest of the states lies in shells that aren't named, such as most elements' outer s, or in no orbital, as between the atoms.", "The remaining notes are on the crystal's structure and ground state.", "In a crystal of molecules, the gap in r²SCAN+rVV10 was typically 35 to 45% narrower than by G₀W₀ in our tests."], "caution": "Some of these results are doubtful; see the notes after them.", "values": {"filled_shells": {"C 2p": {"electrons_per_atom": 2.4, "centre_eV": -5.42, "lower_mark_eV": -10.0, "upper_mark_eV": -2.1}, "H 1s": {"electrons_per_atom": 0.6, "centre_eV": -5.4, "lower_mark_eV": -9.7, "upper_mark_eV": -2.2}, "O 2p": {"electrons_per_atom": 4.6, "centre_eV": -3.66, "lower_mark_eV": -7.6, "upper_mark_eV": -1.0}, "N 2p": {"electrons_per_atom": 3.3, "centre_eV": -4.59, "lower_mark_eV": -10.2, "upper_mark_eV": -0.8}}, "shares_within_0.3_eV_of_the_valence_band_top_percent": {"N 2p": 88, "C 2p": 8, "O 2p": 3, "the rest": 1}, "shares_within_0.3_eV_of_the_conduction_band_bottom_percent": {"N 2p": 55, "C 2p": 31, "O 2p": 10, "the rest": 3}, "shares_of_the_highest_filled_state_percent": {"N 2p": 87, "C 2p": 8, "O 2p": 3, "the rest": 1}, "shares_of_the_lowest_empty_state_percent": {"N 2p": 56, "C 2p": 31, "O 2p": 10, "the rest": 3}}, "structure": {"cell": {"a": 5.056, "b": 8.803, "c": 10.191, "alpha": 86.82, "beta": 82.25, "gamma": 86.02}, "sites": [["C", "2i", 0.0544, 0.2833, 0.0006], ["C", "2i", 0.2346, 0.0655, 0.343], ["C", "2i", 0.2906, 0.2702, 0.7528], ["C", "2i", 0.3832, 0.3675, 0.8474], ["C", "2i", 0.4083, 0.1675, 0.402], ["C", "2i", 0.4163, 0.2687, 0.6115], ["H", "2i", 0.0361, 0.1202, 0.3383], ["H", "2i", 0.0931, 0.6268, 0.7301], ["H", "2i", 0.1616, 0.5978, 0.5808], ["H", "2i", 0.2108, 0.9582, 0.4007], ["H", "2i", 0.3235, 0.042, 0.2422], ["H", "2i", 0.3047, 0.5485, 0.2778], ["H", "2i", 0.3567, 0.4825, 0.1151], ["H", "2i", 0.4134, 0.2806, 0.3527], ["H", "2i", 0.3875, 0.8819, 0.5979], ["O", "2i", 0.0578, 0.5602, 0.6617], ["O", "2i", 0.2915, 0.1846, 0.54], ["O", "2i", 0.3851, 0.6628, 0.4289], ["N", "2i", 0.0155, 0.8109, 0.0893], ["N", "2i", 0.113, 0.7362, 0.8883], ["N", "2i", 0.0945, 0.1812, 0.7862], ["N", "2i", 0.2278, 0.8889, 0.0329], ["N", "2i", 0.2545, 0.3739, 0.9709], ["N", "2i", 0.2788, 0.842, 0.9139], ["N", "2i", 0.4083, 0.5497, 0.1853]], "relaxed_in": "r²SCAN+rVV10", "starting_structure": "a measured one from the Crystallography Open Database"}, "ground_state": {"method": "r²SCAN+rVV10", "program": "our DFT code", "energy_above_hull_meV_per_atom": 277, "magnetic_order": "none"}, "notes_on_the_results": {"notes": ["What a shell has below the lowest energy that is counted, as in the 2s bands of N, O and F, is left out, so its count can be short. That limit may run through a band here, so the marks and centres of C 2p and N 2p may depend on it.", "The remaining notes are on the crystal's structure and ground state.", "Its volume ends 8% smaller than in the measured structure from which it began. The calculation leaves out thermal and zero-point expansion."]}, "run_times": {"this_property": ["Our DFT code, r²SCAN+rVV10 single point with density of states (50 atoms, 45 k-points, 462-point k-mesh for the density of states): 1.7 min on 16 vCPUs (AMD EPYC)."]}}